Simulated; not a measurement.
{"series": "Loss of X from Hf(OH)3X as a radical, in the gas", "what_changes": "the ligand X", "about": "These values are gathered from the members' own records, and the series may have further members that aren't given here. A pair of members is compared in the methods that have both. The methods disagree on it if two put it in opposite orders, each by more than any stated margin, and it's otherwise too close to tell if one is within that margin. Signs are counted likewise. A percentage is null where the mean size is within the margin. Agreement between methods doesn't show that they're right.", "quantities": [{"quantity": "the reaction's enthalpy at 298 K, in kJ/mol", "methods_and_checks": ["Single points, in Gaussian bases, on PBE0-D3(BJ) structures, with shared vibrational and spin–orbit terms. CCSD(T) is in a triple-zeta basis, with MP2's correction to quadruple zeta. A member may never have been made. The check that follows covers only the members that are marked as within it. On 30 measured transition metals' bond enthalpies (nearly all to F, Cl or methyl, and none of them to Zr or Hf), ωB97M-V is off by a mean of 18 kJ/mol (4.8%), and passes the marks that were set beforehand."], "members": [{"member": "HfF(OH)3 (X = F)", "ωB97M-V": 664.9, "PBE0-D3(BJ)": 646.9, "r²SCAN-D4": 659.0, "ωB97M(2)": 658.1, "CCSD(T)": 669.3}, {"member": "HfCl(OH)3 (X = Cl)", "ωB97M-V": 519.0, "PBE0-D3(BJ)": 508.8, "r²SCAN-D4": 514.0, "ωB97M(2)": 512.6, "CCSD(T)": 512.6}, {"member": "Hf(NMe2)(OH)3 (X = NMe2, dimethylamido)", "ωB97M-V": 375.3, "PBE0-D3(BJ)": 359.4, "r²SCAN-D4": 351.4, "ωB97M(2)": 379.8, "CCSD(T)": 381.1}, {"member": "Hf(OH)4 (X = OH, hydroxo)", "ωB97M-V": 539.6, "PBE0-D3(BJ)": 521.2, "r²SCAN-D4": 524.1, "ωB97M(2)": 537.1, "CCSD(T)": 543.1}], "agreement": {"margin": 4.0, "all methods": {"on_each_member's_sign": {"agree": 4, "disagree": 0}, "on_each_pair's_order": {"agree": 6, "disagree": 0}}, "PBE0-D3(BJ) against ωB97M-V": {"on_each_member's_sign": {"agree": 4, "disagree": 0}, "on_each_pair's_order": {"agree": 6, "disagree": 0}, "mean_difference": -15.6, "mean_absolute_difference_as_percent_of_the_mean_size": 3.0, "mean_absolute_difference_in_changes_between_members_as_percent_of_their_mean_size": 3.0}, "r²SCAN-D4 against ωB97M-V": {"on_each_member's_sign": {"agree": 4, "disagree": 0}, "on_each_pair's_order": {"agree": 6, "disagree": 0}, "mean_difference": -12.6, "mean_absolute_difference_as_percent_of_the_mean_size": 2.4, "mean_absolute_difference_in_changes_between_members_as_percent_of_their_mean_size": 7.5}, "ωB97M(2) against ωB97M-V": {"on_each_member's_sign": {"agree": 4, "disagree": 0}, "on_each_pair's_order": {"agree": 6, "disagree": 0}, "mean_difference": -2.8, "mean_absolute_difference_as_percent_of_the_mean_size": 1.0, "mean_absolute_difference_in_changes_between_members_as_percent_of_their_mean_size": 4.3}, "CCSD(T) against ωB97M-V": {"on_each_member's_sign": {"agree": 4, "disagree": 0}, "on_each_pair's_order": {"agree": 6, "disagree": 0}, "mean_difference": 1.83, "mean_absolute_difference_as_percent_of_the_mean_size": 1.0, "mean_absolute_difference_in_changes_between_members_as_percent_of_their_mean_size": 4.2}}}, {"quantity": "the length of the bond that breaks, in Å", "methods_and_checks": ["Relaxed in PBE0-D3(BJ), in the DFT code. On 33 measured gas-phase bond lengths, PBE0-D3(BJ) is off by a mean of 0.009 Å (0.5%), and passes the marks that were set beforehand."], "members": [{"member": "HfF(OH)3 (X = F)", "PBE0-D3(BJ)": 1.912}, {"member": "HfCl(OH)3 (X = Cl)", "PBE0-D3(BJ)": 2.361}, {"member": "Hf(NMe2)(OH)3 (X = NMe2, dimethylamido)", "PBE0-D3(BJ)": 2.021}, {"member": "Hf(OH)4 (X = OH, hydroxo)", "PBE0-D3(BJ)": 1.926}]}]}